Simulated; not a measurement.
{"formula": "Ba6PdAu", "space_group": "P-31c", "property": "Bader charges", "method": {"name": "r²SCAN, with Bader's analysis of the density", "program": "our DFT code", "known_error": "In our tests on over 100 crystals, our DFT code's and VASP's mean charges of an element differed by 0.01 e in the median, and by about 0.3 e at most, in perchlorates, where our DFT code's match a calculation with all the electrons."}, "notes": ["A Bader charge is not an oxidation state: in a salt it's usually smaller, and in an alloy it also counts how the atoms share the space.", "Our own script averages the atoms' charges, and gives any maximum of the density on a bond between two like atoms of a non-metal or metalloid to those atoms.", "The values leave out spin–orbit coupling.", "The remaining notes are on the crystal's structure and ground state.", "r²SCAN can give a metal moments that are too large, or that the real one lacks, and can choose the wrong order."], "caution": "Some of these results are doubtful; see the notes after them.", "structure": {"cell": {"a": 7.972, "c": 15.245}, "sites": [["Ba", "12i", 0.0054, 0.3276, 0.1226], ["Pd", "2b", 0, 0, 0], ["Au", "2c", "1/3", "2/3", 0.25]], "relaxed_in": "r²SCAN", "starting_structure": "a calculated one from the Alexandria database"}, "values": {"mean_charges_e": null}, "ground_state": {"method": "r²SCAN", "program": "our DFT code", "energy_above_hull_meV_per_atom": 3, "magnetic_order": "ferromagnetic", "kind_of_order_is_decided_in_this_method": false}, "notes_on_the_results": {"notes": ["A run for this analysis departs from the ground state's: a moment differs by 0.44 μB. So one of the two isn't converged, or they are in different states. For that reason its figures, which follow, don't count as the crystal's values.", "Bader charges, in e, as each element's mean: Ba +0.64, Pd −1.95 and Au −1.86.", "The atoms' regions have mean volumes, in Å³, of: Ba 52.3, Pd 50.5 and Au 55.1.", "The remaining notes are on the crystal's structure and ground state.", "The magnetic order is undecided, since no order with opposed spins was tried."]}, "run_times": {"this_property": ["Our DFT code, r²SCAN single point with Bader charges (16 atoms, 150 k-points, spin-polarised): 1.8 min on 16 vCPUs (AMD EPYC)."]}}